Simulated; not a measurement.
{"formula": "C9H13NO4", "space_group": "Cc", "property": "orbital make-up of the electronic states", "method": {"name": "r²SCAN+rVV10, with Löwdin's projections of the states", "program": "our DFT code", "known_error": "In our tests on 61 crystals, our DFT code and VASP agreed within 0.05 eV on a centre and 1 point on a share nine times in ten, but another choice of orbitals often changes a share by 10 to 60% of itself, and typically moves a centre by 0.1 eV, or by 0.3 for an early metal's d and 0.7 for a metal's p."}, "notes": ["Our DFT code projects the states on free atoms' orbitals, made orthogonal by Löwdin's method, and our own script averages over energy, so counts and shares are approximate.", "A shell's centre is the mean energy of the middle 80% of its filled states, over all its element's atoms, and its marks are the means around their 10% and 90% points. Its count includes its share of the bonds, so a formally empty shell has one too.", "Energies are from the valence-band top, and states are counted down to −12 eV. A shell may have gaps between its marks, so its centre is a mean and needn't be a level. Weight in a distant band can pull a mark far out, and the centre too.", "The shares of the highest filled and the lowest empty state are means over any states that are degenerate with them. Those within 0.3 eV can differ, since a flatter band nearby can outweigh that state.", "The rest of the states lies in shells that aren't named, such as most elements' outer s, or in no orbital, as between the atoms.", "The remaining notes are on the crystal's structure and ground state.", "In a crystal of molecules, the gap in r²SCAN+rVV10 was typically 35 to 45% narrower than by G₀W₀ in our tests."], "caution": "Some of these results are doubtful; see the notes after them.", "values": {"filled_shells": {"C 2p": {"electrons_per_atom": 2.7, "centre_eV": -5.02, "lower_mark_eV": -9.4, "upper_mark_eV": -1.0}, "H 1s": {"electrons_per_atom": 0.6, "centre_eV": -6.3, "lower_mark_eV": -10.2, "upper_mark_eV": -3.0}, "O 2p": {"electrons_per_atom": 4.7, "centre_eV": -3.79, "lower_mark_eV": -8.4, "upper_mark_eV": -1.0}, "N 2p": {"electrons_per_atom": 3.9, "centre_eV": -7.61, "lower_mark_eV": -9.7, "upper_mark_eV": -4.2}}, "shares_within_0.3_eV_of_the_valence_band_top_percent": {"C 2p": 69, "O 2p": 29, "the rest": 1}, "shares_within_0.3_eV_of_the_conduction_band_bottom_percent": {"C 2p": 73, "O 2p": 21, "H 1s": 1, "N 2p": 1, "the rest": 5}, "shares_of_the_highest_filled_state_percent": {"C 2p": 70, "O 2p": 29, "the rest": 1}, "shares_of_the_lowest_empty_state_percent": {"C 2p": 73, "O 2p": 21, "H 1s": 1, "N 2p": 1, "the rest": 4}}, "structure": {"cell": {"a": 20.731, "b": 4.458, "c": 10.875, "beta": 115.71}, "sites": [["C", "4a", 0, -0.0144, 0], ["C", "4a", 0.0286, 0.0201, 0.3936], ["C", "4a", 0.1697, 0.3751, 0.3441], ["C", "4a", 0.1918, 0.4561, 0.481], ["C", "4a", 0.2102, 0.1682, 0.3102], ["C", "4a", 0.2536, 0.3347, 0.5812], ["C", "4a", 0.2717, 0.0481, 0.4116], ["C", "4a", 0.2949, 0.1299, 0.5483], ["C", "4a", 0.3607, 0.0033, 0.156], ["H", "4a", 0.0002, 0.1897, 0.3162], ["H", "4a", 0.007, 0.2347, 0.5477], ["H", "4a", 0.0279, 0.1535, 0.0782], ["H", "4a", 0.0849, 0.0859, 0.4438], ["H", "4a", 0.0824, 0.3948, 0.7819], ["H", "4a", 0.1601, 0.3853, 0.0071], ["H", "4a", 0.1922, 0.1002, 0.2047], ["H", "4a", 0.2702, 0.4002, 0.6866], ["H", "4a", 0.3028, 0.1117, 0.885], ["H", "4a", 0.3963, 0.3916, 0.8616], ["H", "4a", 0.4016, 0.4703, 0.5063], ["H", "4a", 0.4103, 0.2343, 0.3902], ["H", "4a", 0.4751, 0.2141, 0.2537], ["O", "4a", 0.0239, 0.2652, 0.8319], ["O", "4a", 0.1104, 0.4893, 0.2432], ["O", "4a", 0.3775, 0.0655, 0.7795], ["O", "4a", 0.3985, 0.1804, 0.1229], ["N", "4a", 0.422, 0.4457, 0.4363]], "relaxed_in": "r²SCAN+rVV10", "starting_structure": "a measured one from the Crystallography Open Database"}, "ground_state": {"method": "r²SCAN+rVV10", "program": "our DFT code", "energy_above_hull_meV_per_atom": 138, "magnetic_order": "none"}, "notes_on_the_results": {"notes": ["What a shell has below the lowest energy that is counted, as in the 2s bands of N, O and F, is left out, so its count can be short. That limit may run through a band here, so the marks and centres of H 1s may depend on it.", "The remaining notes are on the crystal's structure and ground state.", "Its volume ends 5% smaller than in the measured structure from which it began. The calculation leaves out thermal and zero-point expansion."]}, "run_times": {"this_property": ["Our DFT code, r²SCAN+rVV10 single point with density of states (54 atoms, 108 k-points, 1,014-point k-mesh for the density of states): 5.1 min on 16 vCPUs (Intel Xeon)."]}}